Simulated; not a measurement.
{"formula": "RbMgCl3", "space_group": "P6_3/mmc", "property": "band gap under pressure", "method": {"name": "r²SCAN+rVV10, from cells of slightly less and more volume with the shape and atoms relaxed, at 0 K", "program": "dft", "known_error": "In our tests of r²SCAN on nine mostly stiff crystals without moments, the gap's dE/d ln V was on average 1.0 eV from the measured one and its dE/dP 7 meV per GPa, though a soft crystal's error per GPa can be many times that."}, "notes": ["The remaining notes are on the crystal's structure and ground state.", "The gap of a halide in r²SCAN+rVV10 is typically 25 to 35% too narrow, by our tests."], "structure": {"cell": {"a": 7.036, "c": 11.773}, "sites": [["Rb", "2a", 0, 0, 0], ["Rb", "2c", "1/3", "2/3", 0.25], ["Mg", "4f", "1/3", "2/3", 0.6184], ["Cl", "6g", 0.5, 0, 0], ["Cl", "6h", 0.8274, 0.6548, 0.25]], "relaxed_in": "r²SCAN+rVV10", "starting_structure": "a calculated one from the Materials Project"}, "values": {"gap_slope_with_pressure_meV_per_GPa": 171, "gap_slope_with_log_volume_eV": -4.94, "least_direct_gap_slope_with_log_volume_eV": -4.94, "hydrostatic_bulk_modulus_GPa": 28.9}, "ground_state": {"method": "r²SCAN+rVV10", "program": "dft", "energy_above_hull_meV_per_atom": 0, "band_gap_eV": 5.82, "magnetic_order": "none"}, "notes_on_the_results": {"notes": ["With 2% less and more volume (steps of 0.02 in ln V), and the shape and atoms relaxed, the pressure changes by +0.61 and −0.55 GPa, which is a bulk modulus of 28.9 GPa. Each 1% of volume changes a by 0.36% and c by 0.27%.", "The r²SCAN+rVV10 gap changes by +100 meV when squeezed and by −98 meV when stretched, so dE/d ln V is −4.94 eV and dE/dP is 170.6 meV per GPa.", "The gap stays direct, so the least direct gap has nearly the same slope."]}, "run_times": {"this_property": ["r²SCAN+rVV10 relaxation in a fixed cell, 5 runs (20 atoms, 108 k-points): from 11 s (2 steps) to 18 s (3 steps) on 16 vCPUs (AMD EPYC), summing to 68 s.", "r²SCAN+rVV10 single point with band energies, 3 runs (20 atoms, 32 k-points): from 9 s (bands at 34 k-points) to 11 s (bands at 24 k-points) on 16 vCPUs (AMD EPYC), summing to 31 s.", "Together these used 26 vCPU-minutes."]}}